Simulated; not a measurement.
{"formula": "CsH2PO4", "space_group": "P2_1/c", "property": "Bader charges", "method": {"name": "r²SCAN, with Bader's analysis of the density", "program": "our DFT code", "known_error": "In our tests on over 100 crystals, our DFT code's and VASP's mean charges of an element differed by 0.01 e in the median, and by about 0.3 e at most, in perchlorates, where our DFT code's match a calculation with all the electrons."}, "notes": ["Sites are numbered by element in the order of the structure's list, and are given only where an element's atoms differ by 0.05 e or more.", "A Bader charge is not an oxidation state: in a salt it's usually smaller, and in an alloy it also counts how the atoms share the space.", "Our own script averages the atoms' charges, and gives any maximum of the density on a bond between two like atoms of a non-metal or metalloid to those atoms.", "The remaining notes are on the crystal's structure and ground state.", "The gap in r²SCAN is typically 20 to 30% too narrow, by our tests."], "structure": {"cell": {"a": 4.917, "b": 6.309, "c": 15.835, "beta": 107.21}, "sites": [["Cs", "4e", 0.2416, 0.2482, 0.3826], ["H", "4e", 0.1772, 0.7425, 0.4271], ["H", "4e", 0.4581, 0.0178, 0.7361], ["P", "4e", 0.2902, 0.236, 0.1311], ["O", "4e", 0.0002, 0.2458, 0.054], ["O", "4e", 0.2817, 0.0525, 0.6841], ["O", "4e", 0.2916, 0.0448, 0.1891], ["O", "4e", 0.4756, 0.7433, 0.412]], "relaxed_in": "r²SCAN", "starting_structure": "a calculated one from the Materials Project"}, "values": {"mean_charges_e": {"Cs": 0.92, "H": 0.67, "P": 3.87, "O": -1.53}, "charges_of_unlike_sites_e": {"O1": -1.49, "O2": -1.5, "O3": -1.56, "O4": -1.57}, "mean_basin_volumes_Å3": {"Cs": 36.4, "H": 1.2, "P": 2.9, "O": 18.5}}, "ground_state": {"method": "r²SCAN", "program": "our DFT code", "energy_above_hull_meV_per_atom": 0, "magnetic_order": "none"}, "run_times": {"this_property": ["Our DFT code, r²SCAN single point with Bader charges (32 atoms, 84 k-points): 22 s on 16 vCPUs (AMD EPYC)."]}}